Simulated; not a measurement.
{"formula": "RhSbAs", "space_group": "P2_1/c", "property": "point defect", "of": {"defect": "interstitial H"}, "method": {"name": "HSE06 supercell at one k-point, with the atoms held where r²SCAN left them after a search in PBEsol, and corrected for its size", "program": "VASP 6.6.1, with our DFT code for the band gap and the permittivities, and pydefect 0.10.1 for the correction", "known_error": "Hydrogen's levels were 0.09 eV from measured ones on average in eight semiconductors."}, "notes": ["Charges from +1 to −1 were calculated, in a supercell of 72 atoms whose images lie 11.7 Å apart. There, at one mean-value k-point, away from Γ, VASP relaxed 14 defect structures with PBEsol, and then, with r²SCAN, the best at each charge that the defect held. A relaxation stops, often at its first step in the second functional, once it is predicted to gain under 4 meV more in the first or 8 meV in the second, and that gain is counted. One that runs out of steps may have up to 50 meV left. The size correction (after Kumagai and Oba) uses a static permittivity of 29 to 31 by axis, from our DFT code's perturbation theory with r²SCAN. That functional gives this crystal a direct gap of only 0.50 eV, so the permittivity is a rough one, from a coarse k-mesh that avoids the points of high symmetry.", "This method can miss carriers that trap themselves on low-spin Co in its oxides, so it may miss one on Rh here, and a shallow level may in truth be deep.", "Only its likeliest places were calculated, so a lower one may have been missed. Only the nearest neighbours are listed, so longer bonds may be left out.", "A shallow level's depth isn't the hybrid's own, since the model takes its mass and permittivity from the study in r²SCAN."], "caution": "Some of these results are doubtful; see the notes after them.", "values": {"host_band_gap_eV": 0.59, "stable_charges": [1, 0], "transition_levels": [{"charges": "+1/0", "above_valence_band_eV": 0.59, "below_conduction_band_eV": 0.0, "kind": "shallow donor"}]}, "structure": {"cell": {"a": 6.384, "b": 6.352, "c": 6.433, "beta": 114.83}, "sites": [["Rh", "4e", 0.2152, 0.008, 0.2062], ["Sb", "4e", 0.3445, 0.6285, 0.134], ["As", "4e", 0.1524, 0.1368, 0.8252]], "relaxed_in": "r²SCAN", "starting_structure": "a calculated one from the Materials Project"}, "ground_state": {"method": "r²SCAN", "program": "our DFT code", "energy_above_hull_meV_per_atom": 0, "magnetic_order": "none"}, "notes_on_the_results": {"notes": ["VASP then ran HSE06 on two of the defect's structures and on the perfect cell, with the atoms held. Those are the states that were stable in r²SCAN or might become so, and the hybrid hasn't tested any other charge. The valence-band top is the perfect cell's highest level, moved by r²SCAN's step from its k-point to the true top, and the gap of 0.6 eV is HSE06's by our DFT code. These values leave out spin–orbit coupling, which narrows the ground state's gap by 0.03 eV.", "As the Fermi level rises through the gap, the defect's charge goes from +1 to 0. (+1/0) is shallow: no deeper state of its electron was found, and a hydrogen-like model with a calculated band mass of 0.66 free-electron masses binds it by under 0.01 eV. No negative state was found to be stable in the gap.", "Counting from the valence-band top, the study from r²SCAN's energies, in the same gap, has (+1/0) shallow, under 0.01 eV from the conduction-band bottom by a hydrogen-like model.", "At a charge of +1, it has 1 Rh at 1.60 Å.", "In HSE06 some of the charge is in a band at a charge of 0, so that state is left out.", "These further numbers aren't settled. A state at a charge of 0 isn't counted, since some of the charge is in a band. If it is counted, then by HSE06's own states, at +1 and 0, (+1/0) lies 0.07 eV inside the conduction band. The energy of so spread an electron depends on the cell. At its one k-point, the perfect crystal's lowest empty level lies 0.27 eV above the conduction-band bottom, and the electron gains up to 0.09 eV by exchange with itself.", "The remaining notes are on the crystal's structure and ground state.", "In r²SCAN, a gap as narrow as this crystal's is often half the real one, or less."]}, "run_times": {"this_property": ["Our DFT code, r²SCAN single point (12 atoms, 40 k-points): 6 s on 4 vCPUs (AMD EPYC 9R45).", "Our DFT code, HSE06 single point with band energies (12 atoms, 72 k-points, bands at 8 k-points): 3.7 min on 16 vCPUs (AMD EPYC).", "Our DFT code, r²SCAN single point with band energies (12 atoms, 90 k-points, bands at 4 k-points): 15 s on 4 vCPUs (AMD EPYC).", "Our DFT code, r²SCAN DFPT permittivity and Born charges with their ground state (12 atoms, 36 k-points): 2.7 min on 16 vCPUs (AMD EPYC).", "Our DFT code, r²SCAN DFPT Γ-point phonons with their ground state (12 atoms, 36 k-points): 12 min on 16 vCPUs (AMD EPYC).", "pydefect, finite-size charge corrections, 15 runs: 2 to 3 s each on 4 vCPUs, summing to 31 s.", "Its runs, timed or not, include those on the perfect crystal, and the semilocal search for the defect's structures."]}}